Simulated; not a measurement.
{"title": "The resistivity that dilute C adds to PdSi", "method": "Plane-wave PAW DFT in our DFT code, at 570 eV with a Fermi–Dirac smearing of 0.1 eV. In a small cell of 64 sites, r²SCAN relaxed each defect from one or more shaken starts with no symmetry, and the lowest end was searched for lower electronic and magnetic states in each functional but LAK, which is run without spin, and only where r²SCAN finds no moment. A moment that gains under 0.01 eV is dropped. That form, and up to two within 0.2 eV of it, were then relaxed with their symmetry held in a large cell of 192 sites at the crystal's own lattice, which chose between them. The resistivity is that of a lone defect in the infinite metal, to all orders in the large cell's self-consistent potential (on 3×3×3 k-points), and is averaged over its equivalent sites and orientations. One at.% is one defect for each 100 of the crystal's atoms. At the Si site and the Pd site, a separate search in that small cell began with the guest in holes beside the empty site, or in the place of an unlike neighbour that had moved onto it. A few of its lowest new ends were further starts, and were ranked in the large cell too. One is taken if it's lower by about 0.02 eV or more. At the Si site, a lower form of another sort, with the guest well off that site or a host atom off its own, is given separately, as a pair. Its gain is from the final runs, while the energies of the next lowest ends are the relaxations', so the two can differ. PBEsol, RPBE and LAK take the same structure, scaled to their own volume of the crystal. It's the cold, dilute limit, with no phonons, clusters or Kondo effect, and with no spin–orbit coupling unless that is named.", "our tests": "In our r²SCAN tests on about ten symmetric defects in six good metals, a denser mesh or a smearing of 0.04 eV changed the resistivity by at most 2%, and a cell of half the size by at most 4% (or 5% for one very weak scatterer). On 28 impurities' places, about twice as many fresh starts of the same kinds found nothing lower by more than about 0.01 eV, but other kinds of start often did. The functionals' spread is no bound on the error. Every guest between the sites also had a separate search, which began with it in a host atom's place. That found a lower form for about one in twelve, all in compounds, and their records give that form or tell of it. About half of all the guests between the sites also had a wider search in VASP, which led to a form lower than ours for about 4% of them, so some of the rest probably have one too. Where H, B, C, N, O, F, P, S, Cl or Ar stands for a host atom, it was also searched from farther off that site. That found a lower form or pair at about one site in five, as their records say. Other guests had that search only in a few roomy hosts. About 600 of the searched sites also had a wider search in VASP, which led to a still lower form or pair at about 4% of them, so some of the rest probably have one too.", "lab check": "This method passed its lab check on elemental metals. The main method differed from the measured residual resistivities of 67 solutes and vacancies, in 12 elemental metals, by 30% on average, where our limit for passing is 35%. The 6 vacancies were off by a factor of 1.6 on average (5 too high), and the 12 solutes in cobalt by a factor of 1.6 on average (11 too low). The worst was a magnetic solute, too low by a factor of 4.9 in r²SCAN, but within a quarter in three other functionals. The main method differed from 6 less certain values, among them Ru's only two, by a factor of 2.3 on average. We found no measurement for Rh, Ir or a compound.", "host": {"formula": "PdSi", "structure": "MnP type", "space group": "Pnma (62)", "a, b and c in r²SCAN, Å": [5.583, 3.447, 6.136]}, "defects": [{"defect": "C between the sites", "the added resistivity in the dilute limit, in µΩ·cm per at.%, as a mean over directions": {"r²SCAN": 29.3, "PBEsol": 29.2, "RPBE": 29.8, "LAK": 29.6}, "the methods' range, as % of their mean": 2, "that resistivity along each axis, in r²SCAN": {"a": 21.7, "b": 29.4, "c": 36.9}, "that resistivity from the small cell, in r²SCAN": {"relaxed": 29.1}, "the relaxed defect, in r²SCAN": {"nearest atoms' distances from it, Å (and those of their sites in the perfect crystal)": ["1 Si at 1.80 (1.39)", "2 Si at 1.83 (1.90)", "1 Pd at 2.08 (1.63)"], "largest move of a host atom, Å": 0.47, "swelling of the crystal at a fixed number of sites, Å³, from the stress": 12.0, "Bader charge, e": -2.4, "host atoms' median Bader charges, e": {"Si": 0.62, "Pd": -0.62}}, "search": {"starts": 7, "of which ended in this form": 2, "next lowest ends, in r²SCAN": [{"eV higher, in the small cell": 0.74, "nearest atoms": {"Si": 2, "Pd": 3}, "shortest distance, Å": 1.8}, {"eV higher, in the small cell": 0.77, "nearest atoms": {"Si": 3, "Pd": 1}, "shortest distance, Å": 1.81}]}}, {"defect": "C beside a vacancy on the Si site", "the added resistivity in the dilute limit, in µΩ·cm per at.%, as a mean over directions": {"r²SCAN": 35.4, "PBEsol": 34.5, "RPBE": 35.9, "LAK": 36.9}, "the methods' range, as % of their mean": 7, "that resistivity along each axis, in r²SCAN": {"a": 26.6, "b": 34.3, "c": 45.4}, "that resistivity from the small cell, in r²SCAN": {"relaxed": 35.1, "with the host's atoms left on their sites": 30.7}, "the relaxed defect, in r²SCAN": {"nearest atoms' distances from it, Å (and those of their sites in the perfect crystal)": ["2 Si at 1.78 (1.74)", "1 Pd at 2.04 (1.59)"], "largest move of a host atom, Å": 0.44, "distance from the site's middle, Å": 1.93, "swelling of the crystal at a fixed number of sites, Å³, from the stress": 5.0, "Bader charge, e": -1.89, "host atoms' median Bader charges, e": {"Si": 0.62, "Pd": -0.62}}, "search": {"starts": 8, "of which ended in this form": 1, "next lowest ends, in r²SCAN": [{"eV higher, in the large cell": 0.04, "nearest atoms": {"Si": 2, "Pd": 2}, "shortest distance, Å": 1.9}, {"eV higher, in the small cell": 0.63, "nearest atoms": {"Pd": 5}, "shortest distance, Å": 2.15}]}, "doubts": ["Some of these results are doubtful; see the notes after them."], "notes_on_the_results": {"doubts": ["In r²SCAN it's only metastable, since the same atoms are 0.97 eV lower as a pair: C near the Si site, with its atom gone and one or more others displaced."]}}, {"defect": "C near the Pd site, with its atom gone and one or more others displaced", "the added resistivity in the dilute limit, in µΩ·cm per at.%, as a mean over directions": {"r²SCAN": 34.6, "PBEsol": 34.4, "RPBE": 35.7, "LAK": 35.4}, "the methods' range, as % of their mean": 4, "that resistivity along each axis, in r²SCAN": {"a": 24.8, "b": 36.0, "c": 43.0}, "that resistivity from the small cell, in r²SCAN": {"relaxed": 34.9}, "the relaxed defect, in r²SCAN": {"nearest atoms' distances from it, Å (and those of their sites in the perfect crystal)": ["1 Si at 1.85 (3.13)", "1 Si at 1.87 (1.62)", "1 Si at 1.87 (1.86)", "1 Si at 1.88 (2.06)"], "largest move of a host atom, Å": 1.42, "distance from the site's middle, Å": 1.16, "its distance from the nearest site, which is Pd's, Å": 1.16, "host atoms that moved over 1 Å": ["Si by 1.42 Å, to 1.17 Å from the nearest site, which is Pd's"], "swelling of the crystal at a fixed number of sites, Å³, from the stress": -0.2, "Bader charge, e": -2.85, "host atoms' median Bader charges, e": {"Si": 0.62, "Pd": -0.62}}, "search": {"starts": 8, "of which ended in this form": 1, "next lowest ends, in r²SCAN": [{"eV higher, in the large cell": 0.05, "nearest atoms": {"Si": 4}, "shortest distance, Å": 1.85}, {"eV higher, in the small cell": 0.62, "nearest atoms": {"Si": 4, "Pd": 1}, "shortest distance, Å": 1.9}, {"eV higher, in the small cell": 0.68, "nearest atoms": {"Si": 4}, "shortest distance, Å": 1.85}]}, "doubts": ["Some of these results are doubtful; see the notes after them."], "notes_on_the_results": {"doubts": ["A host atom has moved 1.42 Å from its site, so the method is less reliable for it."]}}], "lower pairs": [{"defect": "C near the Si site, with its atom gone and one or more others displaced", "the added resistivity in the dilute limit, in µΩ·cm per at.%, as a mean over directions": {"r²SCAN": 45.5, "PBEsol": 45.1, "RPBE": 47.5, "LAK": 47.0}, "the methods' range, as % of their mean": 5, "its energy less that of C beside a vacancy on the Si site, which has the same atoms, eV": {"r²SCAN": -0.97, "PBEsol": -0.9, "RPBE": -0.75}, "that resistivity along each axis, in r²SCAN": {"a": 30.8, "b": 49.5, "c": 56.1}, "that resistivity from the small cell, in r²SCAN": {"relaxed": 48.3}, "the relaxed defect, in r²SCAN": {"nearest atoms' distances from it, Å (and those of their sites in the perfect crystal)": ["1 Si at 1.85 (3.24)", "1 Si at 1.90 (1.84)", "1 Si at 1.91 (1.93)", "1 Si at 1.93 (1.85)"], "largest move of a host atom, Å": 2.45, "distance from the site's middle, Å": 3.04, "its distance from the nearest site, which is Pd's, Å": 1.1, "host atoms that moved over 1 Å": ["Si by 1.94 Å, to 0.82 Å from the nearest site, which is Pd's", "Pd by 2.45 Å, to 0.05 Å from the nearest site, which is Si's"], "swelling of the crystal at a fixed number of sites, Å³, from the stress": -0.1, "Bader charge, e": -2.73, "host atoms' median Bader charges, e": {"Si": 0.63, "Pd": -0.62}}, "search": {"starts": 8, "of which ended in this form": 1}, "doubts": ["Some of these results are doubtful; see the notes after them."], "notes_on_the_results": {"doubts": ["A host atom has moved 2.45 Å from its site, so the method is less reliable for it."]}}], "where it sits": {"about": "Each place's energy over the lowest one's, in eV, with any host atom that it replaces returned to the crystal. Vibrations are left out, and this doesn't say how much dissolves. Those of the lower pairs that have a displaced host atom are left out of all this, and can be the lowest near a bound. The energies depend on the host's chemical potentials, and are given at the two outer bounds, where one of its own point defects costs nothing. A compound that forms a second phase first can stop an eV or more short of either. A functional is left out if those defects lack it, or if in it they would form by themselves. A place that is lowest at both bounds is lowest at any composition, and otherwise these don't settle it.", "at the bound that is rich in Pd": {"between the sites": {"r²SCAN": 0.18, "PBEsol": 0.05, "RPBE": 0.14}, "beside a vacancy on the Si site": {"r²SCAN": 0.27, "PBEsol": 0.24, "RPBE": 0.21}, "near the Pd site, with its atom gone and one or more others displaced": {"r²SCAN": 0.0, "PBEsol": 0.0, "RPBE": 0.0}}, "at the bound that is rich in Si": {"between the sites": {"r²SCAN": 1.69, "PBEsol": 1.65, "RPBE": 1.48}, "beside a vacancy on the Si site": {"r²SCAN": 3.29, "PBEsol": 3.45, "RPBE": 2.9}, "near the Pd site, with its atom gone and one or more others displaced": {"r²SCAN": 0.0, "PBEsol": 0.0, "RPBE": 0.0}}, "halfway between those": {"between the sites": {"r²SCAN": 0.93, "PBEsol": 0.85, "RPBE": 0.81}, "beside a vacancy on the Si site": {"r²SCAN": 1.78, "PBEsol": 1.85, "RPBE": 1.56}, "near the Pd site, with its atom gone and one or more others displaced": {"r²SCAN": 0.0, "PBEsol": 0.0, "RPBE": 0.0}}}, "series": ["The resistivity of C between the sites in conductors for wiring", "The resistivity of foreign atoms between the sites of PdSi", "The resistivity of C in place of an atom in conductors for wiring", "The resistivity of foreign atoms on the Si site of PdSi", "The resistivity of foreign atoms on the Pd site of PdSi", "The resistivity of C paired with a vacancy or a displaced atom in conductors for wiring"], "structures, in r²SCAN": {"crystal": {"primitive vectors, Å": [[0.0, -3.4474, 0.0], [-5.5831, 0.0, 0.0], [0.0, 0.0, -6.136]], "atoms, Å": ["Si -4.6011 -2.5855 -2.626", "Si -0.982 -0.8618 -3.51", "Si -1.8096 -2.5855 -0.442", "Si -3.7735 -0.8618 -5.6939", "Pd -5.5667 -2.5855 -4.9632", "Pd -0.0164 -0.8618 -1.1728", "Pd -2.7752 -2.5855 -4.2407", "Pd -2.8079 -0.8618 -1.8952"], "supercell, in primitive vectors": [[-3, 2, 0], [-3, -2, 0], [-3, 0, 2]]}, "C between the sites": {"place in the crystal, Å": [-2.581, -0.862, -0.277], "nearest atoms, from there": ["C 0 0 0", "Si -1.491 0 1.004", "Si 0.786 1.657 -0.049", "Si 0.786 -1.657 -0.049", "Pd -0.457 0 -2.028", "Pd 2.742 0 -0.936", "Pd -0.204 1.809 2.313", "Pd -0.204 -1.809 2.313", "Pd -3.114 0 -0.928", "Si 1.61 0 2.94", "Pd 2.637 1.727 1.493", "Pd 2.637 -1.727 1.493", "Si 1.603 0 -3.239", "Si -2.062 1.75 -2.407", "Si -2.062 -1.75 -2.407", "Si -1.152 3.398 0.699", "Si -1.152 -3.398 0.699", "Pd -0.229 -3.356 -1.617", "Pd -0.229 3.356 -1.617", "Pd -3.006 1.785 1.465", "Pd -3.006 -1.785 1.465", "Pd 2.559 -3.369 -0.908", "Pd 2.559 3.369 -0.908", "Pd -0.208 1.784 -4.082", "Pd -0.208 -1.784 -4.082", "Si 4.442 0 0.752", "Pd -0.222 0 4.551"]}, "C beside a vacancy on the Si site": {"place of the site that lost its atom, Å": [-4.601, -2.586, -2.626], "nearest atoms, from there": ["C -1.7 0 -0.922", "Pd 1.902 0 -1.696", "Pd -1.074 1.765 1.591", "Pd -1.074 -1.765 1.591", "Pd 1.814 -1.754 0.752", "Pd 1.814 1.754 0.752", "Si -1.901 1.755 -0.695", "Si -1.901 -1.755 -0.695", "Pd -0.775 0 -2.737", "Si 0.013 -3.332 0.03", "Si 0.013 3.332 0.03", "Si 2.76 0 2.134", "Si -2.792 0 2.23", "Si 0.836 1.693 3.042", "Si 0.836 -1.693 3.042", "Si 0.842 -1.727 -3.103", "Si 0.842 1.727 -3.103", "Pd -0.959 0 3.842", "Si 3.607 -1.69 -0.888", "Si 3.607 1.69 -0.888", "Pd -3.823 0 -1.623", "Pd 1.822 -3.4 -1.616", "Pd 1.822 3.4 -1.616", "Pd -0.964 -3.38 -2.33", "Pd -0.964 3.38 -2.33", "Pd -3.852 1.743 0.791", "Pd -3.852 -1.743 0.791", "Si -2.802 0 -4.012"]}, "C near the Pd site, with its atom gone and one or more others displaced": {"place of the site that lost its atom, Å": [-5.567, -2.586, -4.963], "nearest atoms, from there": ["C -0.124 -0.116 1.144", "Si 0.844 -0.755 -0.302", "Si -0.98 1.534 1.402", "Si -1.871 -0.003 -1.599", "Si -1.024 -1.696 1.571", "Si 1.825 1.679 -0.766", "Si 1.109 -0.032 2.541", "Pd -0.056 -1.596 -2.344", "Pd -0.039 1.619 -2.358", "Pd 2.938 -0.006 0.689", "Pd -2.952 0.026 0.643", "Pd 0.007 3.302 -0.001", "Pd 0.009 -3.311 0.009", "Si 1.026 -0.023 -3.826", "Si 3.795 -0.049 -1.628", "Si -1.809 3.387 -1.614", "Si -1.802 -3.398 -1.616", "Si 0.931 3.392 2.312", "Si 0.958 -3.401 2.305", "Pd -0.023 1.741 3.85", "Si -3.831 -1.715 -0.763", "Si -3.839 1.748 -0.762", "Pd -0.027 -1.793 3.902", "Pd -2.792 -3.372 0.713", "Pd -2.793 1.691 3.05", "Pd 2.802 3.408 0.729", "Pd -2.797 3.422 0.703"]}, "C near the Si site, with its atom gone and one or more others displaced": {"place of the site that lost its atom, Å": [-4.601, -2.586, -2.626], "nearest atoms, from there": ["Pd -0.041 -0.029 -0.022", "Si -1.829 1.536 -0.787", "Si 2.311 -0.291 -1.016", "Si -1.844 -1.562 -0.79", "Pd -1.092 1.875 1.6", "Pd 1.87 1.793 0.78", "Pd -1.111 -1.89 1.61", "Pd 1.889 -1.834 0.772", "Pd -1.083 -0.014 -2.545", "C 1.479 -0.049 -2.654", "Si 0.032 -3.327 -0.003", "Si 0.029 3.334 0.001", "Si -2.741 0 2.177", "Si 2.809 -0.04 2.134", "Si 0.829 -1.745 3.023", "Si 0.824 1.708 3.047", "Si 0.826 1.677 -3.13", "Si 0.813 -1.745 -3.179", "Pd -0.963 -0.006 3.826", "Pd -3.79 0.007 -1.623", "Pd -0.956 3.322 -2.309", "Si 3.679 1.749 -0.833", "Pd -0.973 -3.333 -2.326", "Pd 1.845 3.398 -1.628", "Pd -3.79 1.709 0.721", "Pd -3.797 -1.701 0.724", "Pd 1.82 -3.436 -1.652", "Si 2.823 -0.022 -4.043", "Pd 4.643 0 -2.258", "Pd 1.794 1.736 -5.466", "Pd 1.79 -1.761 -5.495"]}}, "run_times": ["r²SCAN relaxation of the perfect crystal in our DFT code (8 atoms): 34 s on 8 vCPUs (AMD EPYC).", "r²SCAN relaxations from several starts, without symmetry, in our DFT code, 6 runs (64 to 65 atoms): 296 to 2,810 s each on 16 vCPUs (AMD EPYC, Intel Xeon 6975P-C, Intel Xeon Platinum 8375C, Intel Xeon Platinum 8488C).", "r²SCAN search for lower electronic states in our DFT code, 4 runs (64 to 65 atoms): 359 to 599 s each on 16 vCPUs (AMD EPYC, Intel Xeon).", "PBEsol stresses of the perfect crystal, for its volume, in our DFT code (8 atoms): 67 s on 8 vCPUs (Intel Xeon).", "PBEsol search for lower electronic states in our DFT code, 4 runs (64 to 65 atoms): 186 to 263 s each on 16 vCPUs (AMD EPYC, Intel Xeon 6975P-C).", "RPBE stresses of the perfect crystal, for its volume, in our DFT code (8 atoms): 67 s on 8 vCPUs (Intel Xeon).", "RPBE search for lower electronic states in our DFT code, 4 runs (64 to 65 atoms): 234 to 739 s each on 16 vCPUs (AMD EPYC, Intel Xeon).", "r²SCAN relaxation in our DFT code, 4 runs (192 to 193 atoms): 515 to 1,542 s each on 16 vCPUs (AMD EPYC, Intel Xeon).", "r²SCAN residual resistivity in our DFT code, 9 runs (64 to 193 atoms): 79 to 1,061 s each on 16 vCPUs (AMD EPYC, Intel Xeon).", "PBEsol residual resistivity in our DFT code, 2 runs (192 to 193 atoms): 295 to 334 s each on 16 vCPUs (AMD EPYC).", "RPBE residual resistivity in our DFT code, 3 runs (192 to 193 atoms): 416 to 733 s each on 16 vCPUs (AMD EPYC, Intel Xeon).", "LAK stresses of the perfect crystal, for its volume, in our DFT code (8 atoms): 85 s on 8 vCPUs (AMD EPYC).", "LAK residual resistivity in our DFT code, in which at least one calculation stopped for want of memory, 4 runs: 368 to 742 s each on 16 vCPUs (AMD EPYC, Intel Xeon).", "LAK residual resistivity in our DFT code, 4 runs (192 to 193 atoms): 28 to 35 s each on one H100.", "r²SCAN single point on the perfect supercell in our DFT code, 2 runs (64 to 192 atoms): 23 to 65 s each on 16 vCPUs (AMD EPYC).", "PBEsol single point on the perfect supercell in our DFT code (192 atoms): 40 s on 16 vCPUs (AMD EPYC).", "RPBE single point on the perfect supercell in our DFT code (192 atoms): 39 s on 16 vCPUs (AMD EPYC).", "r²SCAN stresses of the perfect crystal, for its volume, in our DFT code (8 atoms): 58 s on 8 vCPUs (AMD EPYC).", "r²SCAN relaxation in our DFT code, in which at least one calculation stopped for want of memory, 2 runs: 582 to 920 s each on 16 vCPUs (AMD EPYC, Intel Xeon).", "r²SCAN relaxation in our DFT code, 2 runs (192 atoms): 30 to 34 s each on one H100.", "PBEsol residual resistivity in our DFT code, in which at least one calculation stopped for want of memory, 2 runs: 271 to 322 s each on 16 vCPUs (AMD EPYC).", "PBEsol residual resistivity in our DFT code, 2 runs (192 atoms): 31 to 34 s each on one H100.", "RPBE residual resistivity in our DFT code, in which at least one calculation stopped for want of memory: 327 s on 16 vCPUs (AMD EPYC).", "RPBE residual resistivity in our DFT code (192 atoms): 25 s on one H100."]}